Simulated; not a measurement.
{"property": "core-level binding energies and their shifts (XPS)", "surface": "bare Rh(111)", "species": "SiI4 (silicon tetraiodide), after a reaction on the surface. It is split into ISi (bonded to the surface's Rh) and 3 × I (bonded to the surface's Rh). Within the adsorbate 3 I–Si bonds opened.", "structure_from": "r²SCAN+rVV10 in our DFT code relaxed it, after a search with a learned potential. That search was for the whole adsorbate and met this product on the way, so other products may lie lower, and the barrier to it wasn't calculated. In that functional it lies at -7.64 eV from the clean slab and the free adsorbate.", "series": ["Core levels of the products of the adsorption of the compounds SiX4 on bare Rh(111), changing the ligands", "Core levels of the products of the adsorption of SiI4 on the close-packed faces of bare metals, changing the metal"], "slab": "The slab was cut from the bulk crystal, with 4 atomic layers. The lowest 2 are held at the bulk's places. Here its cell has 64 Rh, Si and 4 I in all, on 0.99 nm², which makes 1.01 of the added species per nm².", "definition": "A binding energy is the energy that takes one electron out of that atom's core shell, with the other electrons relaxed and the nuclei held, as in the main line of an X-ray photoelectron spectrum (XPS). It counts from the Fermi level. For a shift from a gas, the clean face's work function is added. A shift is this line less the other, so that a positive one is a higher binding energy. Its initial-state part is the change in the depth of the shell's Kohn–Sham level without a hole, and its final-state part is the rest, which is negative where the hole is better screened. Satellites, multiplets and vibrations are left out.", "method": "Plane-wave PAW DFT in VASP 6.6.1, in r²SCAN, RPBE and PBEsol, all on that one structure, with a cutoff of 450 eV, real-space projectors, Gaussian smearing of 0.15 eV, a Γ-centred 3×3 mesh, and the Coulomb kernel cut off across the vacuum. The PAW files are Rh, Si_GW and I. Each energy is the difference of two self-consistent total energies, with and without the hole (ΔSCF). The hole is spherical and has no spin, and the rest of the core is frozen. The runs have no spin. The electron goes to the Fermi level. Our own classical correction, for a charge and its mirror image with the calculated dipole, takes out the repulsion of the hole's periodic images. Charges are Bader's, from critic2, and count the hole's own. They're only a rough guide to a shift, since a hole makes its atom's basin swell, and the border between two atoms of one element moves easily. So a species' gain of Bader electrons overstates what the hole draws from the slab, most of all where its atom is bonded to the surface. A bond here is a distance within about 0.4 Å of the sum of two covalent radii.", "scale": "The calculation gives only differences, so each functional is made to match one measured line of each element, which no shift depends on: Si 2p3/2 at 107.1 eV in SiH4 gas (our estimate from the 107.3 eV that Ozaki et al., 2016 give for Si 2p, which we take for the doublet's centre); I 3d5/2 at 627.56 eV in HI gas (as given by Beach, 1985); Rh 3d5/2 at 307.2 eV from the Fermi level in rhodium (as given by the X-Ray Data Booklet).", "known_errors": "Our lab check was on faces of metals, clean and with atoms or small molecules. r²SCAN missed 19 measured shifts of the substrate's own top atoms by 0.07 eV on average, or 20% of their mean size (RPBE by 0.06 eV and PBEsol by 0.06 eV), and by 0.1 at most, and had the right sign in 15 of the 15 of 0.2 eV or more. It missed 34 binding energies by 0.20 eV on average, or 0.05% (RPBE by 0.26 eV and PBEsol by 0.27 eV), and by 0.7 at most. In a change of those from one species or surface to another it missed by 0.29 eV, or 23% of the changes' mean size. That met our own marks. It had no case like this one, with such a species on this sort of substrate, so these values' errors may be larger. On the molecules by which we chose the PAW files, r²SCAN's shifts differed on average from those of all-electron PySCF, whose whole core relaxes, by 0.18 eV for Si (7%; 6 molecules; 0.11 eV in the final-state part alone) and 0.05 eV for I (1%; 3 molecules; 0.32 eV in the final-state part alone). No all-electron calculation has tested the frozen core of Rh. In tests on Al, Cu or Ru, a line moved by 0.02 eV on average and 0.07 at most with the holes twice as far apart, at the same coverage (6 holes, in PBEsol); by 0.01 eV on average and 0.02 at most with a finer k-mesh (6 holes, in PBEsol); by 0.04 eV on average and 0.14 at most with a cutoff of 600 eV and exact projectors (6 holes, in r²SCAN). At the top of a tall species the holes' distance moved one by 0.11 eV. No thicker slab of a metal was tested. No shift of a surface species from a free molecule was checked against measurements, and such a one also has the error of the face's vacuum level. The lines are for this coverage, and include the field of the species in the other cells. In three PBEsol tests outside metals, a quarter of the coverage moved a line by 0.14 to 0.37 eV, or 14 to 27% of the species' change to the vacuum level. A line also depends on its structure: bonds 0.02 Å shorter moved one molecule's Hf 4f by 0.22 eV.", "substrate": {"about": "Its own lines are of a hole in a supercell of 64 atoms of the bulk crystal, at the slab's calculated lattice. The scales' crystals have lattices of their own, so even a pure metal's line can differ a little from the one that sets its scale.", "binding_energy_eV": {"Rh 3d5/2": {"r²SCAN": 307.22, "RPBE": 307.22, "PBEsol": 307.22}}, "clean_face's_work_function_eV": {"r²SCAN": 5.14, "RPBE": 4.97, "PBEsol": 5.29}, "work_function_with_the_species_in_r²SCAN_eV": 4.58}, "lines": [{"line": "Si 2p3/2", "atom": "Si1", "which_is": "Si in ISi, bonded to I, and to 3 Rh of the surface", "atoms_like_it_with_itself": 1, "bond_lengths_ang": {"I": [2.45], "surface Rh": [2.27, 2.27, 2.27]}, "height_over_the_clean_face's_outermost_heavy_atom_ang": 1.7, "binding_energy_eV": {"r²SCAN": 99.37, "RPBE": 99.43, "PBEsol": 99.57}, "shifts": [{"from": "free SiI4's Si bonded to 4 I", "eV": {"r²SCAN": -4.28, "RPBE": -4.11, "PBEsol": -3.86}, "initial-state_part_in_r²SCAN_eV": -1.78, "final-state_part_in_r²SCAN_eV": -2.5}], "in_r²SCAN": {"bader_charge_without_and_with_the_hole_e": [1.38, 0.22], "species'_gain_of_bader_electrons_with_the_hole": 1.79, "correction_for_the_hole's_images_already_included_eV": 0.0}}, {"line": "I 3d5/2", "atom": "I2", "which_is": "I, bonded to 3 Rh of the surface", "atoms_like_it_with_itself": 3, "bond_lengths_ang": {"surface Rh": [2.65, 2.65, 2.69]}, "height_over_the_clean_face's_outermost_heavy_atom_ang": 2.2, "binding_energy_eV": {"r²SCAN": 619.67, "RPBE": 619.75, "PBEsol": 619.76}, "shifts": [{"from": "free SiI4's I bonded to Si", "eV": {"r²SCAN": -1.7, "RPBE": -1.71, "PBEsol": -1.46}, "initial-state_part_in_r²SCAN_eV": 1.15, "final-state_part_in_r²SCAN_eV": -2.85}], "in_r²SCAN": {"bader_charge_without_and_with_the_hole_e": [-0.06, 0.12], "species'_gain_of_bader_electrons_with_the_hole": 0.9, "correction_for_the_hole's_images_already_included_eV": 0.0}}, {"line": "I 3d5/2", "atom": "I3", "which_is": "I in ISi, bonded to Si", "atoms_like_it_with_itself": 1, "bond_lengths_ang": {"Si": [2.45]}, "height_over_the_clean_face's_outermost_heavy_atom_ang": 4.1, "doubt": "The hole draws much of an electron from the slab, although it lies over 4 Å above the surface. That state may be weak in a spectrum, whose main line would then lie higher.", "binding_energy_eV": {"r²SCAN": 619.56, "RPBE": 619.61, "PBEsol": 619.59}, "shifts": [{"from": "free SiI4's I bonded to Si", "eV": {"r²SCAN": -1.82, "RPBE": -1.85, "PBEsol": -1.64}, "initial-state_part_in_r²SCAN_eV": 0.3, "final-state_part_in_r²SCAN_eV": -2.12}], "in_r²SCAN": {"bader_charge_without_and_with_the_hole_e": [-0.53, 0.01], "species'_gain_of_bader_electrons_with_the_hole": 1.0, "correction_for_the_hole's_images_already_included_eV": -0.04}}, {"line": "Rh 3d5/2", "atom": "Rh4", "which_is": "surface Rh bonded to 9 Rh, and to Si of the species", "atoms_like_it_with_itself": 3, "bond_lengths_ang": {"Rh": "2.62 to 2.78", "species Si": [2.27]}, "height_over_the_clean_face's_outermost_heavy_atom_ang": 0.1, "binding_energy_eV": {"r²SCAN": 306.9, "RPBE": 306.89, "PBEsol": 306.86}, "shifts": [{"from": "the substrate's own line", "eV": {"r²SCAN": -0.32, "RPBE": -0.33, "PBEsol": -0.35}, "initial-state_part_in_r²SCAN_eV": -0.52, "final-state_part_in_r²SCAN_eV": 0.2}], "in_r²SCAN": {"bader_charge_without_and_with_the_hole_e": [-0.33, -0.37], "correction_for_the_hole's_images_already_included_eV": 0.0}}, {"line": "Rh 3d5/2", "atom": "Rh5", "which_is": "surface Rh bonded to 9 Rh, and to I of the species", "atoms_like_it_with_itself": 9, "bond_lengths_ang": {"Rh": "2.64 to 2.77", "species I": [2.69]}, "height_over_the_clean_face's_outermost_heavy_atom_ang": 0.0, "binding_energy_eV": {"r²SCAN": 306.89, "RPBE": 306.88, "PBEsol": 306.89}, "shifts": [{"from": "the substrate's own line", "eV": {"r²SCAN": -0.33, "RPBE": -0.34, "PBEsol": -0.33}, "initial-state_part_in_r²SCAN_eV": -0.4, "final-state_part_in_r²SCAN_eV": 0.07}], "in_r²SCAN": {"bader_charge_without_and_with_the_hole_e": [0.0, -0.11], "range_of_the_like_atoms'_initial-state_shifts_from_this_one_eV": [-0.03, 0.03], "correction_for_the_hole's_images_already_included_eV": 0.0}}], "agreement_of_the_functionals": {"shifts_whose_sign_they_agree_on": 5, "shifts_whose_sign_they_disagree_on": 0, "their_mean_span": "0.19 eV, or 11% of the shifts' mean size"}, "clean_face's_top_atoms'_binding_energies_in_r²SCAN_eV": ["Rh bonded to 9 Rh, 0.0 Å deep: 306.79", "Rh bonded to 12 Rh, 2.2 Å deep: 307.41"], "structure": {"about": "In Å, with z along the outward normal. The atoms with lines are numbered, and the rest of the species and the slab's nearest atoms follow.", "cell_ang": [[10.714, 0.0, 0.0], [-5.357, 9.279, 0.0], [0.0, 0.0, 21.0]], "atoms": ["Si1 0.00 0.00 0.00", "I2 4.06 0.75 0.51", "I3 0.01 0.01 2.45", "Rh4 0.00 1.61 -1.61", "Rh5 2.65 1.58 -1.62", "I -2.69 3.16 0.52", "I -1.40 -3.89 0.51", "Rh 1.38 -0.81 -1.61", "Rh -1.40 -0.79 -1.61", "Rh 1.31 3.88 -1.66", "Rh 1.35 2.31 -3.80", "Rh -1.31 3.91 -1.62", "Rh -2.74 -3.07 -1.62", "Rh -4.04 3.89 -1.64", "Rh 4.03 -0.82 -1.62", "Rh 5.37 1.55 -1.64", "Rh -1.36 -5.42 -1.64", "Rh 4.01 2.32 -3.79", "Rh -1.34 2.32 -3.81", "Rh 0.03 -3.08 -1.62", "Rh 2.67 0.01 -3.81", "Rh -2.70 1.52 -1.62", "Rh 0.00 0.00 -3.80"]}, "run_times": ["the ground state of a slab in VASP, in PBEsol and then RPBE and then r²SCAN (69 atoms): 1,670 s on 16 vCPUs (Intel Xeon).", "a core hole of a slab in VASP, in PBEsol and then RPBE and then r²SCAN, 5 runs (69 atoms): 1,748 to 2,918 s each on 16 vCPUs (AMD EPYC, Intel Xeon)."]}